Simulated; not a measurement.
{"material": "amorphous B₂Si₂O₇ on SiGe", "family": "amorphous insulators on silicon, germanium and other cubic channels", "design": {"channel": "SiGe", "host": "B", "guest": "Si", "share": 0.5, "nitrogen": 0}, "what": "one cell of amorphous B₂Si₂O₇", "formula": "B22O77Si22", "method": "Quenched from the melt with the learned potential PET-MAD, which also gave the vibrations, and relaxed with its cell in r²SCAN (our DFT code). The gap with vibrations is from one snapshot, so its difference from the gap at rest is noisy. A gap is at Γ. It passes over one filled level for every 20 anions, and up to as many empty ones that are spread over fewer than ten atoms. The optical permittivity is from r²SCAN in VASP.", "check_against_measurements": {"summary": "This method failed its check, against internal photoemission from one group on 12 channels and photoemission from seven groups on silicon. Between channels, a change in the insulator's conduction edge over the channel's valence edge was 0.68 eV off (root mean square), where 0.5 was allowed and predicting no change gives 0.70. A change of insulator was 0.69 eV off for electrons, against 0.64, and 0.87 for holes, against 0.92. Without silica, both were about twice as far off as predicting no change. Against internal photoemission, the conduction edges of insulators other than silica lay 0.5 eV too low on silicon, on average, and 0.5 eV too high on germanium. Barriers for holes were 0.7 eV too high on average, and Al₂O₃'s and HfO₂'s on silicon 0.9 to 2.3 eV too high. Nine of the alloy channels weren't compared, SiGe among them. The channel's gap, which the barrier for electrons subtracts, is unchecked, as are the density, the permittivity and the bonds.", "properties": {}}, "caveats": ["By our own rule, a cell is partly crystallised if its cations' strongest Bragg peak is over half a perfect crystal's. Glassy ones have 0.15 to 0.4 of it, and some lie between.", "The hybrid's gaps of these glasses can miss those of real films by about 2 eV either way. Silica's is 9.9 eV against a measured 8.9 (Afanas'ev and Stesmans, 2000)."], "quench_ps": 13.8, "partly_crystallised": false, "density_g_cm3": 1.902, "optical_permittivity_zz": 2.043, "gap_ev": {"r2scan": 6.547, "hse06": 7.624, "dielectric_dependent_pbe0": 10.857, "dielectric_dependent_pbe0_with_vibrations": 10.357}, "cations": {"B": {"anions_around": 3.0, "median_bond_angstrom": 1.365}, "Si": {"anions_around": 4.0, "median_bond_angstrom": 1.62}}, "largest_force_left_ev_angstrom": 0.044, "structure_from_learned_potential": {"lattice_angstrom": [[12.153, 0.0, 0.0], [0.0, 12.153, 0.0], [0.0, 0.0, 12.153]], "sites_fractional": [["B", 0.3988, 0.5442, 0.4366], ["Si", 0.4704, 0.342, 0.7849], ["O", 0.6157, 0.1718, 0.0037], ["B", 0.929, 0.9485, 0.9462], ["O", 0.5374, 0.396, 0.6838], ["O", 0.421, 0.8173, 0.0353], ["O", 0.6988, 0.7171, 0.4715], ["Si", 0.0366, 0.5605, 0.2107], ["Si", 0.1584, 0.6506, 0.0469], ["O", 0.0317, 0.9386, 0.902], ["Si", 0.5882, 0.9847, 0.2544], ["O", 0.1187, 0.8686, 0.5015], ["B", 0.1047, 0.498, 0.7258], ["O", 0.1852, 0.4487, 0.663], ["O", 0.6545, 0.8934, 0.3297], ["O", 0.6298, 0.6784, 0.2741], ["B", 0.279, 0.3861, 0.6737], ["O", 0.3749, 0.6234, 0.9549], ["O", 0.6035, 0.4738, 0.2028], ["Si", 0.746, 0.5984, 0.5175], ["O", 0.9133, 0.0038, 0.043], ["O", 0.2472, 0.9411, 0.9426], ["O", 0.3404, 0.98, 0.6846], ["O", 0.2559, 0.6417, 0.7984], ["O", 0.5448, 0.8967, 0.6455], ["Si", 0.3833, 0.6943, 0.0663], ["O", 0.8582, 0.0784, 0.5379], ["O", 0.2864, 0.7457, 0.3654], ["B", 0.2336, 0.014, 0.6688], ["O", 0.2098, 0.2409, 0.1759], ["O", 0.9651, 0.3816, 0.3653], ["B", 0.7849, 0.1781, 0.7592], ["B", 0.1462, 0.1692, 0.1156], ["O", 0.3207, 0.3094, 0.3647], ["O", 0.1741, 0.8192, 0.7793], ["B", 0.1253, 0.4369, 0.0586], ["O", 0.6393, 0.2862, 0.1801], ["O", 0.8293, 0.5402, 0.4335], ["Si", 0.4134, 0.8711, 0.6675], ["Si", 0.6864, 0.1782, 0.1192], ["O", 0.7575, 0.086, 0.702], ["O", 0.3574, 0.9427, 0.4223], ["O", 0.1123, 0.2529, 0.3687], ["B", 0.3556, 0.6187, 0.8457], ["O", 0.8404, 0.9071, 0.891], ["B", 0.6682, 0.3849, 0.2242], ["O", 0.505, 0.346, 0.479], ["Si", 0.3863, 0.0658, 0.3874], ["O", 0.818, 0.6162, 0.628], ["O", 0.1377, 0.6764, 0.5032], ["O", 0.0938, 0.4698, 0.8344], ["O", 0.3607, 0.9984, 0.0899], ["O", 0.4462, 0.598, 0.7796], ["Si", 0.2279, 0.2308, 0.3078], ["O", 0.9295, 0.198, 0.4105], ["B", 0.0914, 0.3669, 0.8779], ["O", 0.4376, 0.5354, 0.5423], ["O", 0.0738, 0.4419, 0.1581], ["O", 0.4967, 0.2069, 0.8], ["B", 0.9662, 0.2241, 0.8289], ["B", 0.1097, 0.98, 0.5109], ["B", 0.0767, 0.7677, 0.5249], ["Si", 0.5369, 0.4474, 0.5625], ["O", 0.2591, 0.7042, 0.1158], ["Si", 0.5971, 0.2372, 0.889], ["B", 0.9427, 0.103, 0.4686], ["O", 0.4964, 0.7762, 0.41], ["O", 0.4038, 0.1524, 0.4879], ["O", 0.91, 0.5476, 0.2436], ["O", 0.8179, 0.1914, 0.1004], ["O", 0.3597, 0.795, 0.5713], ["O", 0.1657, 0.0288, 0.758], ["O", 0.9436, 0.1776, 0.9277], ["O", 0.1066, 0.3504, 0.9882], ["O", 0.1897, 0.0356, 0.5679], ["O", 0.5454, 0.3647, 0.8979], ["O", 0.288, 0.5412, 0.4223], ["O", 0.032, 0.037, 0.4549], ["O", 0.6703, 0.0676, 0.1914], ["O", 0.8919, 0.2163, 0.7457], ["Si", 0.3733, 0.8137, 0.4401], ["O", 0.9115, 0.7458, 0.7677], ["Si", 0.844, 0.8609, 0.7653], ["Si", 0.929, 0.1364, 0.0527], ["Si", 0.6234, 0.7691, 0.3721], ["O", 0.7157, 0.2328, 0.8274], ["O", 0.0336, 0.1706, 0.1282], ["Si", 0.9365, 0.6653, 0.6631], ["Si", 0.8629, 0.4614, 0.3338], ["O", 0.1925, 0.0938, 0.0459], ["O", 0.0308, 0.5735, 0.6849], ["O", 0.9757, 0.7525, 0.5694], ["O", 0.4697, 0.5504, 0.3504], ["O", 0.3405, 0.3783, 0.7712], ["O", 0.2775, 0.1067, 0.3215], ["O", 0.1187, 0.6017, 0.3061], ["O", 0.5207, 0.9141, 0.1643], ["O", 0.1894, 0.5223, 0.0248], ["B", 0.4331, 0.9115, 0.0954], ["B", 0.8406, 0.0375, 0.6395], ["O", 0.7614, 0.3911, 0.2866], ["O", 0.0606, 0.2819, 0.8107], ["Si", 0.3858, 0.2844, 0.4804], ["O", 0.4213, 0.7898, 0.7743], ["B", 0.4864, 0.6978, 0.7509], ["O", 0.4627, 0.6304, 0.149], ["B", 0.0032, 0.2765, 0.3785], ["B", 0.1884, 0.7236, 0.8366], ["Si", 0.152, 0.9331, 0.8496], ["B", 0.2675, 0.012, 0.0273], ["O", 0.651, 0.5078, 0.5375], ["O", 0.0453, 0.6542, 0.1158], ["O", 0.7215, 0.8492, 0.7165], ["O", 0.1359, 0.7171, 0.9349], ["O", 0.5025, 0.0608, 0.3224], ["B", 0.6193, 0.8211, 0.6863], ["O", 0.5866, 0.7127, 0.7037], ["O", 0.314, 0.3261, 0.5848], ["Si", 0.2067, 0.6416, 0.396], ["Si", 0.5414, 0.5829, 0.2437], ["O", 0.9002, 0.9516, 0.6822]]}, "structure_after_r2scan": {"lattice_angstrom": [[11.514, 0.179, -0.719], [0.179, 11.893, 0.104], [-0.719, 0.104, 13.358]], "sites_fractional": [["B", 0.4087, 0.5384, 0.4535], ["Si", 0.5123, 0.3305, 0.7716], ["O", 0.5876, 0.1537, 0.0043], ["B", 0.9599, 0.9869, 0.9087], ["O", 0.5858, 0.3803, 0.6852], ["O", 0.3379, 0.8113, 0.0918], ["O", 0.7171, 0.7002, 0.4596], ["Si", 0.0191, 0.5742, 0.1915], ["Si", 0.0878, 0.6754, 0.0282], ["O", 0.0576, 0.0274, 0.8729], ["Si", 0.5905, 0.9656, 0.2526], ["O", 0.1162, 0.876, 0.4696], ["B", 0.1513, 0.4826, 0.7238], ["O", 0.2045, 0.4307, 0.6494], ["O", 0.6748, 0.8699, 0.3173], ["O", 0.6246, 0.6503, 0.2806], ["B", 0.3086, 0.3715, 0.6605], ["O", 0.4145, 0.6261, 0.0103], ["O", 0.5612, 0.4444, 0.223], ["Si", 0.7748, 0.5795, 0.5038], ["O", 0.9287, 0.0276, 0.9972], ["O", 0.2807, 0.0446, 0.9401], ["O", 0.321, 0.9477, 0.6416], ["O", 0.2595, 0.6816, 0.8862], ["O", 0.5356, 0.8599, 0.6486], ["Si", 0.3468, 0.6742, 0.1011], ["O", 0.8421, 0.1136, 0.5553], ["O", 0.2758, 0.7485, 0.3399], ["B", 0.2253, 0.0131, 0.6532], ["O", 0.1911, 0.2771, 0.2022], ["O", 0.9795, 0.3724, 0.3406], ["B", 0.7791, 0.1388, 0.7789], ["B", 0.142, 0.2062, 0.1298], ["O", 0.3205, 0.3146, 0.3867], ["O", 0.2115, 0.8685, 0.8362], ["B", 0.0643, 0.4703, 0.0218], ["O", 0.624, 0.2684, 0.1701], ["O", 0.8276, 0.5104, 0.4166], ["Si", 0.3964, 0.8342, 0.634], ["Si", 0.6687, 0.1592, 0.1136], ["O", 0.7441, 0.0765, 0.6976], ["O", 0.357, 0.942, 0.4092], ["O", 0.1144, 0.2196, 0.377], ["B", 0.3702, 0.6369, 0.9119], ["O", 0.888, 0.9153, 0.8546], ["B", 0.65, 0.3668, 0.2177], ["O", 0.5315, 0.3291, 0.4968], ["Si", 0.4042, 0.0611, 0.3796], ["O", 0.8749, 0.6079, 0.5925], ["O", 0.1044, 0.6801, 0.4423], ["O", 0.173, 0.4473, 0.8231], ["O", 0.3448, 0.0099, 0.1123], ["O", 0.4434, 0.6056, 0.8433], ["Si", 0.2281, 0.2381, 0.3177], ["O", 0.9284, 0.2218, 0.4401], ["B", 0.1063, 0.3811, 0.8742], ["O", 0.4548, 0.5188, 0.5524], ["O", 0.0424, 0.4672, 0.12], ["O", 0.5057, 0.1919, 0.7913], ["B", 0.9453, 0.2493, 0.8521], ["B", 0.079, 0.9784, 0.5016], ["B", 0.0877, 0.7715, 0.4992], ["Si", 0.5695, 0.4324, 0.5716], ["O", 0.214, 0.6366, 0.0869], ["Si", 0.6024, 0.2008, 0.8925], ["B", 0.9193, 0.1192, 0.4851], ["O", 0.5037, 0.7746, 0.3926], ["O", 0.4272, 0.1376, 0.4788], ["O", 0.9023, 0.5549, 0.2435], ["O", 0.8029, 0.1696, 0.0937], ["O", 0.3604, 0.7711, 0.5295], ["O", 0.2127, 0.0605, 0.7442], ["O", 0.9242, 0.2444, 0.9499], ["O", 0.1115, 0.3805, 0.9781], ["O", 0.1394, 0.0374, 0.5764], ["O", 0.5924, 0.3408, 0.8819], ["O", 0.292, 0.5545, 0.4321], ["O", 0.9776, 0.0254, 0.4561], ["O", 0.657, 0.0466, 0.1816], ["O", 0.8818, 0.193, 0.7774], ["Si", 0.374, 0.809, 0.415], ["O", 0.9405, 0.7432, 0.7435], ["Si", 0.8602, 0.8565, 0.7463], ["Si", 0.9209, 0.1541, 0.0412], ["Si", 0.6334, 0.7509, 0.3622], ["O", 0.7215, 0.1437, 0.8623], ["O", 0.0265, 0.1821, 0.1273], ["Si", 0.9838, 0.6668, 0.6546], ["Si", 0.8648, 0.4551, 0.3161], ["O", 0.2064, 0.1569, 0.062], ["O", 0.0761, 0.5712, 0.7004], ["O", 0.042, 0.7588, 0.5873], ["O", 0.4839, 0.5346, 0.3815], ["O", 0.3813, 0.3828, 0.7482], ["O", 0.297, 0.1189, 0.3072], ["O", 0.1313, 0.5832, 0.2749], ["O", 0.4988, 0.8897, 0.1837], ["O", 0.0408, 0.5678, 0.9641], ["B", 0.3937, 0.9044, 0.1272], ["B", 0.8255, 0.0442, 0.6336], ["O", 0.7614, 0.3845, 0.2584], ["O", 0.0304, 0.3131, 0.8196], ["Si", 0.4044, 0.2718, 0.4885], ["O", 0.3755, 0.7436, 0.7211], ["B", 0.4655, 0.6806, 0.7706], ["O", 0.41, 0.6191, 0.2034], ["B", 0.0079, 0.2696, 0.3851], ["B", 0.1917, 0.7766, 0.8916], ["Si", 0.1896, 0.0026, 0.8489], ["B", 0.2757, 0.07, 0.039], ["O", 0.6837, 0.4979, 0.5502], ["O", 0.0059, 0.6882, 0.1191], ["O", 0.7264, 0.823, 0.7301], ["O", 0.1024, 0.7808, 0.9529], ["O", 0.5227, 0.044, 0.3267], ["B", 0.6146, 0.7939, 0.7103], ["O", 0.5797, 0.6975, 0.7558], ["O", 0.3399, 0.3012, 0.5867], ["Si", 0.2001, 0.6416, 0.3696], ["Si", 0.5205, 0.5604, 0.2705], ["O", 0.885, 0.9436, 0.6548]]}, "run_times": ["r²SCAN and HSE06 on the channel's crystal in our DFT code (8 atoms): 40 s on 16 vCPUs (AMD EPYC).", "melt, quench and vibrations of the glass with PET-MAD, 6 runs (121 atoms): 1,122 to 1,188 s each on 4 vCPUs (Intel Xeon).", "r²SCAN relaxation of the glass in our DFT code, 6 runs (121 atoms): 136 to 361 s each on 16 vCPUs (AMD EPYC, Intel Xeon).", "levels of the glass in our DFT code, once with HSE06 and twice with dielectric-dependent PBE0, 6 runs (121 atoms): 180 to 384 s each on 16 vCPUs (AMD EPYC, Intel Xeon).", "melt and quench of the insulator on the channel with PET-MAD, 10 runs (247 atoms): 1,205 to 1,570 s each on 16 vCPUs (AMD EPYC, Intel Xeon).", "r²SCAN relaxation of the stack in our DFT code, 10 runs (247 atoms): 220 to 600 s each on 16 vCPUs (AMD EPYC, Intel Xeon)."]}